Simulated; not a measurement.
{"formula": "ScAlN2", "space_group": "Pmc2_1", "property": "vacancy", "of": {"defect": "Al vacancy", "charge": 0}, "method": {"name": "r²SCAN supercell, relaxed in a fixed cell", "program": "dft", "known_error": "In 25 pure metals the vacancy's energy was 0.3 eV from the measured one on average and up to 1.1 eV off, and five vacancies other than O's in compounds with a gap were 0.2 to 1.1 eV too low; no alloy or metallic compound was checked, and of magnetic compounds only two oxides, whose O vacancies were 0.3 and 0.9 eV too high."}, "notes": ["It is in a supercell of 96 atoms that repeats every 11.5 Å.", "In the compound the chemical potential of Al is at most its element's, and wherever it is lower, the vacancy costs less by as much.", "Only the neutral defect was calculated, though in a crystal with a gap a charged one may cost less.", "The remaining notes are on the crystal's structure and ground state.", "The gap in r²SCAN is typically 20 to 30% too narrow, by our tests."], "caution": "Some of these results are doubtful; see the notes after them.", "values": {"formation_energy_with_its_atom_put_in_its_element_eV": 8.18, "the_same_with_no_atom_moved_eV": 10.24, "element_as": "fcc Al (space group Fm-3m)", "change_of_net_moment_muB": 1.0}, "structure": {"cell": {"a": 3.323, "b": 5.904, "c": 4.952}, "sites": [["Sc", "2a", 0, 0.1755, 0], ["Al", "2b", 0.5, 0.3403, 0.4814], ["N", "2a", 0, 0.1831, 0.5643], ["N", "2b", 0.5, 0.3594, 0.1015]], "relaxed_in": "r²SCAN", "starting_structure": "an ordered model of a disordered alloy, made by putting other elements into a structure from the Materials Project or the Crystallography Open Database and relaxing it with the learned potential PET-OMat"}, "ground_state": {"method": "r²SCAN", "program": "dft", "energy_above_hull_meV_per_atom": 197, "magnetic_order": "none"}, "notes_on_the_results": {"notes": ["Relaxing moves the nearest atoms: 4 N by between 0.49 Å inwards and 0.41 Å outwards. That counts only the distance from the site, and the whole move is up to 1.07 Å. The distances that shorten by 0.4 Å or more, to under 3.6 Å, are 1 N–N from 2.98 to 1.35 Å, 2 N–Sc from 2.79 to 2.33 Å, 1 Al–Al from 3.11 to 2.64 Å, 2 Al–N from 3.07 to 2.17 Å, 2 N–Sc from 3.77 to 3.14 Å, 2 N–Sc from 4.38 to 3.21 Å and 4 more, which may include new bonds. One further Al atom moves by 0.7 Å.", "The crystal's gap in r²SCAN is 3.42 eV, and the vacancy leaves 2.0 electrons in it, about 0.7 eV above the valence band, and 1.0 empty states in it, about 1.6 eV above the valence band, and 2.0 empty states in it, about 2.9 eV above the valence band.", "Many real oxides, nitrides and halides trap a hole on one or two anions beside a cation's vacancy, and a functional without exact exchange tends to spread it. So such a vacancy's empty levels may lie much deeper in the gap, and nothing here shows that it is a shallow acceptor.", "A learned potential (PET-OMat) gave DFT its first guess. It also pushed the atoms around this vacancy to look for other minima, and the lowest that it reached in that way led DFT to the form that counts. Such a search can miss a still lower one. Four further starting structures for DFT had a new bond between two of the vacancy's anions. Those gave no clearly lower form. Also relaxed: the same site from its first guess, 1.18 eV higher (its largest move is N's 0.38 Å); the same site from a starting structure with bonded anions, 1.58 eV higher (its largest move is N's 1.85 Å, its shortest new contact is N–N at 1.37 Å and its highest filled level lies about 0.9 eV above the valence band); the same site from a starting structure with bonded anions, 1.76 eV higher (its largest move is N's 1.37 Å, its shortest new contact is N–N at 1.35 Å and its highest filled level lies about 1.1 eV above the valence band); the same site from a starting structure with bonded anions, 2.76 eV higher.", "The remaining notes are on the crystal's structure and ground state.", "Another structure of this formula, one from the Materials Project in space group Pna2_1, lies 20 meV per atom below the crystal."]}, "run_times": {"this_property": ["The learned potential PET-OMat, relaxations of a supercell with a vacancy (95 atoms, 1 defect position): 65 s on 16 vCPUs (AMD EPYC).", "r²SCAN relaxation in a fixed cell, 15 runs (4 k-points): from 22 s (95 atoms, 5 steps) to 89 s (95 atoms, spin-polarised, 11 steps) on 16 vCPUs (AMD EPYC), summing to 13 min.", "r²SCAN single point, 20 runs (95 atoms, spin-polarised): from 21 s (4 k-points) to 58 s (16 k-points) on 16 vCPUs (AMD EPYC), summing to 12 min.", "r²SCAN single point, 2 runs (8 atoms): 5 s (48 k-points) and 7 s (192 k-points) on 4 vCPUs (AMD EPYC).", "Together these used 6.9 vCPU-hours.", "Its runs, timed or not, include those on the perfect crystal, but not any shared ones behind its element's energy."]}}